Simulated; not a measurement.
{"material": "amorphous SiO₂/largely crystalline HfO₂ with an oxide layer of 50% C and 50% Ta", "family": "dipole layers between amorphous silica and largely crystalline hafnia", "design": {"dopant": "Ta", "codopant": "C", "share": 50}, "added_cations_1e14_per_cm2": {"C": 3.63, "Ta": 3.63}, "method": "Learned potentials made this structure. NEP89 quenched the two films, and PET-MAD relaxed them, and then, with every mass set to 25 u, melted the middle of the stack at 5000 K, held it at 3200 K for 4.5 ps, cooled it to 1400 K in 9 ps and then to 100 K, and relaxed it. r²SCAN at 500 eV (PAW, Γ point, dipole correction) then relaxed it for up to 12 steps, towards 0.12 eV/Å. Atoms tagged 0 stayed where the potentials put them, and those tagged 2 moved as one body. The undoped stacks' and crystalline oxides' values were calculated beforehand in the DFT code, with the same PAW files. A threshold shift is the vacuum step of a blank, which is the same stack with a layer of HfO₂, less this stack's. In trials with C alone, no chain of bonds joined the silica to the hafnia in 12 of 16 cells. The shift of such a cell is that of two separate faces with the oxide between them, and not of a bonded gate stack. About half of the carbon was free CO₂.", "check_against_measurements": "This method missed its check: for six elements, differences between mean shifts were 0.32 V off, where 0.25 was allowed and predicting no change gives 0.44. That supports a large change's direction, and not its size. The other quantities are unchecked.", "limits": "There is no silicon channel, gate metal or fixed charge, and the layer was put at the interface by hand. The potentials have no explicit long-range electrostatics. PET-MAD's energies favour large dipoles more than r²SCAN's do, so it probably exaggerates differences between layers. The slab's free faces can set its gap. The melt's height is fixed by an assumed volume for each oxide, which the added thickness mostly repeats.", "note": "This is one small glass. Its step scatters from glass to glass by 0.6 to 1.2 V, depending on the layer, so only the mean of many is a prediction. A state's shares are as the DFT code divides it among the atoms, and another division would give other shares.", "zero_of_the_shifts": "The blank only adds HfO₂ to HfO₂, which should shift nothing, yet its vacuum step lies 0.26 ± 0.05 V from that of the stack with no layer, for an unknown cause. So the zero of these shifts is unsure by about that much, and those from the blank were mostly more negative than the measured ones.", "threshold_shift_of_all_cells_V": {"mean": -0.28, "standard_error": 0.088, "cells": 122, "mean_from_the_stack_with_no_layer": -0.017}, "r2SCAN": {"vacuum_step_hafnia_less_silica_eV": -2.096, "slab_gap_eV": 3.718, "highest_filled_state_shares": {"O": 0.95, "Si": 0.03, "Hf": 0.0, "Ta": 0.02, "C": 0.0}, "lowest_empty_state_shares": {"O": 0.37, "Si": 0.0, "Hf": 0.07, "Ta": 0.52, "C": 0.04}, "threshold_shift_V": 0.525, "largest_force_left_eV_per_angstrom": 0.31, "dopants": {"C": {"effective_coordination_number": 2.24, "oxygen_bond_angstrom": 1.192, "share_of_its_oxygens_on_Si": 0.0, "share_of_its_oxygens_on_Hf": 0.33}, "Ta": {"effective_coordination_number": 4.71, "oxygen_bond_angstrom": 1.914, "share_of_its_oxygens_on_Si": 0.25, "share_of_its_oxygens_on_Hf": 0.44}}, "Si_O_Si_bridges": 47, "oxygens_on_one_Si": 3, "O_O_bonds": 0}, "structure_from_the_learned_potentials": {"cell_angstrom": [10.5, 10.5, 30.0], "elements": "O Si Si O O Si Si O O Si O O O O O O Si Si O O O O O Si O O O O O Si O O Si Si Si O O O O O Si O Si O O Si O Si O O O O O O Si Si Si O Si O Si O O O O O Si Si Si O O O O O O O Hf O O Hf Hf O Hf O Hf O O Hf O O O Hf O O Hf O Hf O O Hf O O O O Hf O O O Hf Hf O O O Hf O Hf O Hf O O O Hf O Hf O Hf O O O Hf O O Hf O O Hf O Hf O O O Hf O O Ta C O O O O O O C Ta O O C O O O Ta O Ta O O C O O O O", "tags": "01110110100100100000110011110000010110001101001101000110001101001101100012212112121121211212222111121122221221122221211121122112121112212211212211111111111111111111111111", "positions_angstrom": [[3.617, 1.126, 7.414], [0.321, 0.687, 11.817], [7.76, 0.653, 11.851], [7.896, 0.768, 10.248], [2.63, 7.328, 5.587], [6.948, 5.627, 11.588], [3.117, 1.438, 11.454], [6.095, 4.151, 5.824], [7.011, 6.852, 12.666], [1.507, 3.139, 6.21], [9.418, 0.23, 6.041], [2.003, 8.424, 9.939], [2.141, 4.634, 5.971], [0.182, 6.115, 6.033], [6.099, 2.867, 10.172], [10.441, 2.784, 5.878], [6.279, 2.517, 6.014], [1.749, 6.162, 6.363], [7.219, 9.412, 6.893], [8.988, 1.961, 7.964], [3.521, 10.454, 11.966], [9.24, 1.051, 12.563], [2.459, 2.173, 5.313], [8.832, 9.543, 6.994], [6.306, 4.308, 12.287], [4.658, 8.235, 11.267], [8.524, 7.932, 10.895], [8.733, 7.187, 16.873], [9.32, 8.074, 6.597], [2.61, 7.685, 8.683], [4.846, 8.746, 6.354], [6.202, 2.205, 7.613], [6.778, 5.261, 6.815], [7.962, 8.163, 12.435], [9.443, 6.507, 6.969], [10.388, 1.2, 10.244], [6.663, 1.685, 12.414], [1.699, 2.822, 7.805], [9.465, 6.393, 8.6], [7.808, 2.2, 5.563], [1.132, 8.213, 11.268], [5.951, 6.13, 10.433], [3.26, 8.761, 6.13], [0.263, 6.851, 10.979], [5.09, 1.649, 5.298], [9.194, 1.832, 6.339], [3.093, 1.494, 9.844], [3.681, 8.9, 12.399], [9.324, 9.931, 8.492], [8.434, 5.392, 10.901], [3.969, 6.852, 8.996], [2.619, 8.9, 7.608], [6.53, 4.688, 8.314], [0.282, 9.556, 11.489], [5.778, 2.864, 11.746], [3.077, 2.262, 8.441], [6.088, 8.315, 7.26], [6.265, 6.781, 6.77], [9.308, 6.627, 10.244], [1.603, 1.763, 11.869], [3.602, 1.123, 5.783], [4.213, 2.522, 12.018], [8.343, 5.433, 6.47], [1.749, 6.509, 7.971], [7.332, 9.666, 12.356], [8.835, 8.163, 13.832], [5.746, 3.326, 8.691], [9.183, 0.887, 9.227], [5.151, 7.427, 9.951], [5.972, 8.356, 8.893], [3.092, 10.142, 5.28], [4.138, 3.494, 8.541], [1.256, 9.79, 20.984], [0.325, 7.913, 22.696], [0.373, 9.664, 24.651], [9.714, 3.076, 20.102], [1.739, 9.663, 23.176], [1.85, 8.124, 18.877], [8.914, 0.684, 20.083], [6.988, 2.656, 23.195], [0.627, 7.902, 20.378], [5.577, 0.911, 22.706], [7.923, 2.54, 19.479], [1.481, 4.121, 18.813], [9.58, 4.407, 24.287], [7.476, 4.759, 14.909], [8.432, 9.66, 24.716], [0.518, 4.594, 20.556], [1.61, 6.192, 21.09], [8.099, 4.406, 22.908], [1.591, 2.662, 21.039], [6.988, 6.157, 23.194], [3.175, 9.661, 24.711], [8.434, 6.16, 24.716], [1.739, 2.662, 23.174], [4.376, 9.33, 20.212], [5.538, 7.647, 20.57], [9.77, 6.089, 20.015], [4.438, 6.058, 20.171], [6.991, 9.658, 23.19], [4.606, 3.634, 18.523], [0.201, 2.194, 15.765], [5.618, 2.656, 24.667], [5.572, 4.406, 22.708], [1.738, 6.163, 23.176], [2.854, 7.913, 22.892], [6.972, 7.705, 19.121], [8.102, 7.908, 22.903], [9.578, 7.909, 24.286], [5.541, 4.47, 20.558], [7.171, 4.45, 19.255], [5.574, 7.902, 22.708], [8.433, 2.656, 24.72], [9.58, 0.909, 24.285], [5.619, 6.154, 24.667], [0.036, 3.094, 17.56], [0.322, 4.411, 22.695], [5.226, 0.782, 20.533], [6.547, 0.93, 18.926], [9.53, 8.624, 19.466], [0.375, 2.662, 24.652], [2.853, 2.642, 19.334], [6.736, 2.534, 21.078], [4.321, 4.41, 24.288], [5.617, 9.658, 24.657], [3.248, 9.39, 18.405], [6.779, 6.081, 21.178], [2.856, 0.91, 22.89], [9.36, 4.647, 17.681], [4.321, 7.909, 24.288], [1.063, 1.544, 18.709], [6.745, 9.683, 21.019], [0.29, 1.026, 20.527], [2.852, 4.415, 22.892], [0.374, 6.16, 24.653], [7.858, 9.58, 19.282], [0.327, 0.916, 22.694], [4.322, 0.909, 24.287], [4.254, 2.685, 20.787], [8.004, 1.277, 15.062], [8.105, 0.908, 22.9], [8.329, 6.083, 18.63], [3.176, 2.661, 24.703], [3.176, 6.163, 24.708], [7.112, 1.192, 16.68], [2.154, 5.368, 16.202], [3.022, 9.912, 16.437], [1.308, 4.569, 16.176], [2.469, 4.837, 11.38], [9.833, 9.839, 15.707], [3.99, 3.207, 16.436], [6.129, 2.901, 17.047], [4.866, 3.254, 17.276], [8.346, 8.526, 15.694], [2.262, 8.07, 12.431], [4.226, 8.829, 13.927], [1.798, 4.669, 12.309], [6.478, 5.662, 16.794], [3.686, 0.859, 19.028], [2.97, 6.176, 16.205], [9.96, 0.877, 14.698], [0.755, 0.355, 13.53], [4.657, 9.29, 15.746], [7.756, 9.908, 17.206], [4.74, 8.446, 17.464], [6.975, 5.205, 15.842], [5.507, 0.451, 15.965], [1.136, 4.511, 13.248], [6.53, 8.47, 15.389], [8.68, 2.041, 17.616]]}, "structure_after_r2SCAN": {"cell_angstrom": [10.5, 10.5, 30.0], "elements": "O Si Si O O Si Si O O Si O O O O O O Si Si O O O O O Si O O O O O Si O O Si Si Si O O O O O Si O Si O O Si O Si O O O O O O Si Si Si O Si O Si O O O O O Si Si Si O O O O O O O Hf O O Hf Hf O Hf O Hf O O Hf O O O Hf O O Hf O Hf O O Hf O O O O Hf O O O Hf Hf O O O Hf O Hf O Hf O O O Hf O Hf O Hf O O O Hf O O Hf O O Hf O Hf O O O Hf O O Ta C O O O O O O C Ta O O C O O O Ta O Ta O O C O O O O", "tags": "01110110100100100000110011110000010110001101001101000110001101001101100012212112121121211212222111121122221221122221211121122112121112212211212211111111111111111111111111", "positions_angstrom": [[3.617, 1.126, 7.414], [0.35, 0.697, 11.718], [7.78, 0.68, 11.821], [7.913, 0.798, 10.224], [2.63, 7.328, 5.587], [6.946, 5.638, 11.591], [3.124, 1.46, 11.447], [6.095, 4.151, 5.824], [7.04, 6.876, 12.656], [1.507, 3.139, 6.21], [9.418, 0.23, 6.041], [1.987, 8.418, 9.926], [2.141, 4.634, 5.971], [0.182, 6.115, 6.033], [6.105, 2.891, 10.178], [10.441, 2.784, 5.878], [6.279, 2.517, 6.014], [1.749, 6.162, 6.363], [7.219, 9.412, 6.893], [8.988, 1.961, 7.964], [3.5, 10.47, 11.973], [9.282, 1.067, 12.486], [2.459, 2.173, 5.313], [8.832, 9.543, 6.994], [6.293, 4.33, 12.307], [4.632, 8.255, 11.222], [8.488, 7.932, 10.809], [8.908, 7.251, 16.691], [9.32, 8.074, 6.597], [2.61, 7.685, 8.683], [4.846, 8.746, 6.354], [6.202, 2.205, 7.613], [6.778, 5.261, 6.815], [7.976, 8.186, 12.351], [9.443, 6.507, 6.969], [10.422, 1.231, 10.172], [6.686, 1.709, 12.394], [1.699, 2.822, 7.805], [9.465, 6.393, 8.6], [7.808, 2.2, 5.563], [1.091, 8.223, 11.235], [5.938, 6.135, 10.446], [3.26, 8.761, 6.13], [0.23, 6.853, 10.983], [5.09, 1.649, 5.298], [9.194, 1.832, 6.339], [3.118, 1.488, 9.84], [3.648, 8.9, 12.341], [9.324, 9.931, 8.492], [8.425, 5.387, 10.903], [3.969, 6.852, 8.996], [2.619, 8.9, 7.608], [6.53, 4.688, 8.314], [0.232, 9.567, 11.372], [5.784, 2.884, 11.746], [3.077, 2.262, 8.441], [6.088, 8.315, 7.26], [6.265, 6.781, 6.77], [9.292, 6.614, 10.222], [1.605, 1.813, 11.824], [3.602, 1.123, 5.783], [4.22, 2.537, 12.029], [8.343, 5.433, 6.47], [1.749, 6.509, 7.971], [7.351, 9.691, 12.31], [8.954, 8.198, 13.672], [5.746, 3.326, 8.691], [9.191, 0.892, 9.2], [5.15, 7.427, 9.935], [5.972, 8.356, 8.893], [3.092, 10.142, 5.28], [4.138, 3.494, 8.541], [1.46, 9.822, 20.596], [0.5, 7.948, 22.335], [0.548, 9.699, 24.29], [9.913, 3.117, 19.683], [1.914, 9.697, 22.815], [1.917, 8.041, 18.539], [9.085, 0.737, 19.73], [7.163, 2.69, 22.834], [0.751, 7.903, 20.078], [5.752, 0.945, 22.345], [8.094, 2.556, 19.197], [1.619, 4.167, 18.436], [9.755, 4.441, 23.926], [8.05, 4.447, 14.685], [8.607, 9.695, 24.355], [0.716, 4.623, 20.198], [1.794, 6.211, 20.745], [8.274, 4.44, 22.547], [1.766, 2.692, 20.667], [7.163, 6.191, 22.833], [3.35, 9.695, 24.35], [8.609, 6.194, 24.355], [1.914, 2.696, 22.812], [4.488, 9.344, 19.992], [5.685, 7.687, 20.213], [9.927, 6.116, 19.746], [4.583, 6.102, 19.889], [7.166, 9.692, 22.829], [4.762, 3.906, 18.166], [0.282, 2.278, 15.477], [5.793, 2.69, 24.306], [5.747, 4.44, 22.347], [1.913, 6.197, 22.815], [3.029, 7.948, 22.531], [7.117, 7.765, 18.78], [8.277, 7.942, 22.542], [9.753, 7.943, 23.925], [5.69, 4.511, 20.199], [7.312, 4.444, 18.903], [5.749, 7.936, 22.346], [8.608, 2.69, 24.359], [9.755, 0.944, 23.924], [5.794, 6.189, 24.306], [0.113, 3.162, 17.257], [0.497, 4.446, 22.334], [5.332, 0.82, 20.216], [6.63, 1.032, 18.592], [9.658, 8.66, 19.215], [0.55, 2.696, 24.291], [3.014, 2.679, 18.859], [6.878, 2.586, 20.758], [4.496, 4.444, 23.927], [5.792, 9.693, 24.296], [3.288, 9.375, 18.214], [6.981, 6.124, 20.796], [3.031, 0.945, 22.529], [9.506, 4.746, 17.388], [4.496, 7.944, 23.927], [1.192, 1.57, 18.332], [6.894, 9.744, 20.674], [0.486, 1.065, 20.151], [3.027, 4.449, 22.531], [0.549, 6.194, 24.292], [8.019, 9.62, 18.98], [0.502, 0.95, 22.333], [4.497, 0.943, 23.926], [4.42, 2.755, 20.348], [8.057, 1.197, 14.831], [8.28, 0.943, 22.539], [8.453, 6.108, 18.399], [3.35, 2.696, 24.342], [3.35, 6.198, 24.347], [7.122, 1.226, 16.419], [2.261, 5.42, 15.738], [3.114, 9.871, 16.269], [1.324, 4.733, 15.799], [2.562, 4.872, 10.952], [9.956, 9.87, 15.608], [3.73, 2.689, 16.682], [5.976, 2.911, 16.553], [4.824, 3.169, 17.088], [8.463, 8.562, 15.524], [2.215, 8.103, 12.405], [4.264, 8.73, 13.827], [1.987, 4.815, 11.961], [6.803, 5.574, 16.289], [3.768, 0.835, 18.812], [3.19, 6.1, 15.648], [10.033, 0.871, 14.538], [0.814, 0.285, 13.391], [4.75, 9.199, 15.606], [7.843, 9.981, 16.958], [4.8, 8.387, 17.352], [7.432, 5.008, 15.484], [5.562, 0.383, 15.742], [1.423, 4.764, 12.976], [6.638, 8.446, 15.261], [8.683, 2.183, 17.27]]}, "run_times": ["melt and quench of 2 cells with the learned potential PET-MAD, 64 runs (170 atoms): 2,721 to 7,234 s each on 4 vCPUs (AMD EPYC, Intel Xeon).", "r²SCAN relaxation, 125 runs (170 atoms): 143 to 1,451 s each on 16 vCPUs (AMD EPYC, Intel Xeon).", "HSE06 single point, 4 runs (170 atoms): 526 to 774 s each on 16 vCPUs (AMD EPYC, Intel Xeon)."]}